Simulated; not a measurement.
{"formula": "Ni3FeTe4", "space_group": "P-43m", "property": "altermagnetism and spin splitting", "method": {"name": "r²SCAN", "program": "dft", "known_error": "Its classing of a given order agreed with a second analysis for all 137 antiferromagnets in our tests, so it is as sure as the calculated order and structure."}, "notes": ["The values leave out spin–orbit coupling.", "The remaining notes are on the crystal's structure and ground state.", "r²SCAN can give a metal moments that are too large, or that the real one lacks, and can choose the wrong order."], "caution": "The crystal's structure or ground state is in some doubt; see the notes after the results.", "values": {"is_altermagnet": false, "largest_spin_moment_within_a_sphere_μB": 2.91}, "structure": {"cell": {"a": 5.661}, "sites": [["Ni", "3c", 0, 0.5, 0.5], ["Fe", "1b", 0.5, 0.5, 0.5], ["Te", "4e", 0.2399, 0.2399, 0.2399]], "relaxed_in": "r²SCAN", "starting_structure": "a calculated one from the Alexandria database"}, "ground_state": {"method": "r²SCAN", "program": "dft", "energy_above_hull_meV_per_atom": 66, "magnetic_order": "antiferromagnetic"}, "notes_on_the_results": {"notes": ["In the calculated order, spins are opposed in 2/3 of the Fe–Fe pairs at 5.66 Å and in 2/3 at 8.01 Å. The real crystal's pattern can be another.", "It isn't an altermagnet, since a translation takes one spin's atoms to the other's, which makes the two spins' bands the same at every k-point. None of the orders that were searched is one.", "The remaining notes are on the crystal's structure and ground state.", "In its magnetic order, a distortion strains the crystal by up to 1.7%, which is averaged out in the structure that is given."]}}